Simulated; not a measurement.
{"formula": "Fe2CuAl2", "space_group": "R-3m", "property": "magnetic moments under pressure", "method": {"name": "r²SCAN, from cells of slightly less and more volume with the shape and atoms relaxed, at 0 K", "program": "dft", "known_error": "In our tests of r²SCAN on three strongly magnetic metals, the net moment's fall with pressure was within 12% of the measured one in two of them, but three times too small in YFe₂, and in 29 crystals whose d ln m/d ln V was 1 or more, another meta-GGA found no magnetic order in half, and typically differed by a factor of two in the rest."}, "notes": ["The remaining notes are on the crystal's structure and ground state.", "r²SCAN puts the magnetic metals Cr, Fe and Co too low in energy beside many of their compounds, so one that has been made can seem unstable, most of all where that element is among its competing phases.", "r²SCAN can give a metal moments that are too large, or that the real one lacks, and can choose the wrong order."], "structure": {"cell": {"a": 4.086, "c": 13.001}, "sites": [["Fe", "6c", 0, 0, 0.193], ["Cu", "3a", 0, 0, 0], ["Al", "6c", 0, 0, 0.3977]], "relaxed_in": "r²SCAN", "starting_structure": "a calculated one from the Alexandria database"}, "values": {"log_moment_slope_with_log_volume": 0.75, "hydrostatic_bulk_modulus_GPa": 144}, "ground_state": {"method": "r²SCAN", "program": "dft", "energy_above_hull_meV_per_atom": 43, "magnetic_order": "antiferromagnetic"}, "notes_on_the_results": {"notes": ["With 2% less and more volume (steps of 0.02 in ln V), and the shape and atoms relaxed, in the same magnetic order, the pressure changes by +3.00 and −2.74 GPa, which is a bulk modulus of 144 GPa. Each 1% of volume changes a by 0.31% and c by 0.38%.", "The integral of the spin density's size, which is 1.12 μB per atom, changes by −1.51% when squeezed and by +1.49% when stretched, so d ln m/d ln V is 0.75."]}, "run_times": {"this_property": ["r²SCAN relaxation in a fixed cell, 5 runs (10 atoms, 722 k-points, spin-polarised): from 17 s (1 step) to 55 s (4 steps) on 16 vCPUs (Intel Xeon), summing to 2.8 min."]}}